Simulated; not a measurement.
{"formula": "CoAu2InO6", "space_group": "C2/c", "property": "Mössbauer parameters", "of": {"nucleus": "197Au"}, "method": {"name": "r²SCAN", "program": "dft", "known_error": "Those of linear gold(I) were 11 to 38% too small, and those of square-planar gold(III) up to 1.9 mm/s off, most of all where the measured one is near zero."}, "notes": ["Spin–orbit coupling is left out, which can move the gradients at and beside Au and In. In our tests it moved some heavy elements' by next to nothing, and Bi's in Bi₂Se₃ by over half.", "The remaining notes are on the crystal's structure and ground state.", "In a compound of low-spin Fe, Co or Ni without moments, the gap in r²SCAN+U can be too wide as well as too narrow."], "structure": {"cell": {"a": 11.882, "b": 7.233, "c": 5.523, "beta": 105.43}, "sites": [["Co", "4e", 0, 0.1022, 0.25], ["Au", "8f", 0.2491, 0.356, 0.2608], ["In", "4e", 0, 0.6515, 0.25], ["O", "8f", 0.0794, 0.3004, 0.1425], ["O", "8f", 0.0806, 0.0883, 0.6147], ["O", "8f", 0.1788, 0.3938, 0.7317]], "relaxed_in": "r²SCAN+U (U = 2.3 eV on Co)", "starting_structure": "a calculated one from the Alexandria database"}, "values": {"sites": {"Au": {"isomer_shift_mm_per_s": null, "quadrupole_splitting_mm_per_s": 1.08, "Vzz_1e21_V_per_m2": 9.53, "asymmetry": 0.65, "Vzz_axis": "at 60° to its shortest bond (to O)"}}}, "ground_state": {"method": "r²SCAN+U", "program": "dft", "energy_above_hull_meV_per_atom": 80, "magnetic_order": "none"}, "notes_on_the_results": {"notes": ["The parameters are for atoms at rest. Velocities are for the γ ray of 77.3 keV. They are calculated without the U, on the structure that r²SCAN+U gave. The splitting has the sign of eQVzz, for the ground level's tabulated quadrupole moment Q of +547 mb (Stone, IAEA, INDC(NDS)-0833, 2021).", "At Au the isomer shift comes out as +0.88 mm/s.", "By Löwdin's projections in the DFT code, Au's d orbitals hold 9.00 electrons, and dxy + dx²−y² − (dxz + dyz)/2 − dz² is +0.25, with z along the axis of Vzz. These counts move charge from anions to cations, so they compare only between sites with like neighbours, and to about 0.03 electron. A positive imbalance makes Vzz more positive, but uneven p orbitals, which aren't counted, often outweigh it.", "The isomer shift is against a source in Pt, from the density at the nucleus by a straight line that is fitted to the measured shifts of 12 sites. It misses those by nearly a fifth of their range, so the shift isn't given as a value."]}, "run_times": {"this_property": ["r²SCAN single point with electric field gradients (20 atoms, 175 k-points): 64 s on 4 vCPUs (Intel Xeon).", "r²SCAN single point (20 atoms, 48 k-points): 17 s on 4 vCPUs (Intel Xeon).", "r²SCAN single point (20 atoms, 175 k-points): 16 s on 16 vCPUs (Intel Xeon).", "r²SCAN single point (20 atoms, 175 k-points): 22 s on 16 vCPUs (Intel Xeon).", "Together these used 16 vCPU-minutes."]}}